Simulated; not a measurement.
{"formula": "Ti2IrPt", "space_group": "Cmmm", "property": "electric field gradients and quadrupole couplings", "method": {"name": "r²SCAN", "program": "dft", "known_error": "These runs use the DFT code's usual PAW data, as the ground state did."}, "notes": ["The gradients are for atoms at rest. Vzz is the tensor's principal value of largest size. A coupling is the size of eQVzz/h, for the isotope's tabulated quadrupole moment Q (Stone, IAEA, INDC(NDS)-0833, 2021).", "Spin–orbit coupling is left out, which can move the gradients at and beside Ir and Pt. In our tests it moved some heavy elements' by next to nothing, and Bi's in Bi₂Se₃ by over half.", "We haven't compared a gradient at Pt with measurement, so the known error doesn't cover it.", "The gradients are those of the magnetic state, whose order, uneven filling of the orbitals or slight distortion can give a site a gradient or an asymmetry that the structure's symmetry forbids. Where it makes a site's atoms differ, the largest is given. An NQR line leaves out the hyperfine field of that order, which would split it."], "caution": "Some of these results are doubtful; see the notes after them.", "values": {"sites": {"Ti": {"Vzz_1e21_V_per_m2": 1.3, "asymmetry": 0.88, "isotope": "49Ti", "quadrupole_coupling_size_MHz": 7.79, "highest_NQR_line_MHz": 1.53}, "Ir": {"Vzz_1e21_V_per_m2": -11.6, "asymmetry": 0.18, "Vzz_axis": "along c (towards a neighbouring Ir)", "isotope": "191Ir", "quadrupole_coupling_size_MHz": 229, "highest_NQR_line_MHz": 115}, "Pt": {"Vzz_1e21_V_per_m2": -9.54, "asymmetry": 0.88}}}, "structure": {"cell": {"a": 5.719, "b": 7.376, "c": 2.867}, "sites": [["Ti", "4e", 0.25, 0.25, 0], ["Ir", "2c", 0.5, 0, 0.5], ["Pt", "2d", 0, 0, 0.5]], "relaxed_in": "r²SCAN", "starting_structure": "a calculated one from the Alexandria database"}, "ground_state": {"method": "r²SCAN", "program": "dft", "energy_above_hull_meV_per_atom": 40, "magnetic_order": "antiferromagnetic"}, "notes_on_the_results": {"notes": ["By Löwdin's projections in the DFT code, Ir's d orbitals hold 8.01 electrons, and dxy + dx²−y² − (dxz + dyz)/2 − dz² is 0.00, with z along the axis of Vzz. These counts move charge from anions to cations, so they compare only between sites with like neighbours, and to about 0.03 electron. A positive imbalance makes Vzz more positive, but uneven p orbitals, which aren't counted, often outweigh it.", "The gradient at Pt is what is left of large parts that cancel.", "The gradient at Ir is less sure than the known error says.", "At Ti and Pt, a coarser mesh of k-points may change the gradient by up to a quarter, or by 0.04 × 10²¹ V/m² where it is small.", "Where the asymmetry is near 1, Vzz's sign and axis say little.", "The remaining notes are on the crystal's structure and ground state.", "DFT often gives a metal weak moments that the real one lacks, so this one's may not be real."]}, "run_times": {"this_property": ["r²SCAN single point with electric field gradients (8 atoms, 3,200 k-points, spin-polarised): 2.6 min on 16 vCPUs (Intel Xeon).", "r²SCAN single point with electric field gradients on a coarser k-mesh as a check (8 atoms, 1,536 k-points, spin-polarised): 89 s on 16 vCPUs (Intel Xeon).", "r²SCAN single point (8 atoms, 1,764 k-points, spin-polarised): 2.3 min on 16 vCPUs (Intel Xeon).", "Together these used 1.7 vCPU-hours."]}}